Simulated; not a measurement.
{"formula": "K6MnS4", "space_group": "P6_3mc", "property": "band gap and magnetic moments under pressure", "method": {"name": "r²SCAN+rVV10, from cells of slightly less and more volume with the shape and atoms relaxed, at 0 K", "program": "dft", "known_error": "In our tests of r²SCAN on nine mostly stiff crystals without moments, the gap's dE/d ln V was on average 1.0 eV from the measured one and its dE/dP 7 meV per GPa, though a soft crystal's error per GPa can be many times that, and those tests say nothing of a magnet's slopes."}, "notes": ["The remaining notes are on the crystal's structure and ground state.", "Without a U, the gap in r²SCAN+rVV10 of a compound with moments on an open d shell can be several times too narrow.", "r²SCAN+rVV10 can choose the wrong magnetic order, or give one to a crystal that really has none."], "caution": "Some of these results are doubtful; see the notes after them.", "structure": {"cell": {"a": 9.815, "c": 7.583}, "sites": [["K", "6c", 0.1467, 0.8533, 0], ["K", "6c", 0.4717, 0.5283, 0.3199], ["Mn", "2b", "1/3", "2/3", 0.704], ["S", "2b", "1/3", "2/3", 0.0272], ["S", "6c", 0.196, 0.804, 0.6048]], "relaxed_in": "r²SCAN+rVV10", "starting_structure": "a measured one from the Crystallography Open Database"}, "values": {"gap_slope_with_pressure_meV_per_GPa": 38.4, "gap_slope_with_log_volume_eV": -0.99, "least_direct_gap_slope_with_log_volume_eV": -0.99, "log_moment_slope_with_log_volume": 0.01, "hydrostatic_bulk_modulus_GPa": 25.7}, "ground_state": {"method": "r²SCAN+rVV10", "program": "dft", "energy_above_hull_meV_per_atom": 0, "band_gap_eV": 1.89, "magnetic_order": "antiferromagnetic"}, "notes_on_the_results": {"notes": ["With 2% less and more volume (steps of 0.02 in ln V), and the shape and atoms relaxed, in the same magnetic order, the pressure changes by +0.53 and −0.49 GPa, which is a bulk modulus of 25.7 GPa. Each 1% of volume changes a by 0.26% and c by 0.48%.", "The r²SCAN+rVV10 gap changes by +21 meV when squeezed and by −19 meV when stretched, so dE/d ln V is −0.99 eV and dE/dP is 38.4 meV per GPa.", "The least direct gap changes by +21 meV when squeezed and by −19 meV when stretched, so its dE/d ln V is −0.99 eV and its dE/dP is 38.3 meV per GPa.", "The integral of the spin density's size, which is 0.46 μB per atom, changes by −0.02% when squeezed and by +0.02% when stretched, so d ln m/d ln V is 0.01.", "A slope of under 1 eV in the volume is within the method's error, so even its sign is unsure."]}, "run_times": {"this_property": ["r²SCAN+rVV10 relaxation in a fixed cell, 7 runs (22 atoms, 80 k-points, spin-polarised): from 31 s (1 step) to 70 s (4 steps) on 16 vCPUs (AMD EPYC), summing to 5.6 min.", "r²SCAN+rVV10 single point with band energies, 3 runs (22 atoms, 80 k-points, bands at 23 k-points, spin-polarised): 34 to 42 s each on 16 vCPUs (AMD EPYC), summing to 1.9 min.", "Together these used 2.0 vCPU-hours."]}}